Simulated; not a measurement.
{"formula": "Cu2SiS3", "space_group": "Cc", "property": "dielectric response", "method": {"name": "r²SCAN perturbation theory, at 0 K", "program": "dft"}, "notes": ["In our tests on crystals that have gaps under 1.5 eV and no Pb or Bi, the electronic permittivity was up to 40% off.", "Our six compounds of Cu had electronic permittivities 15 to 38% too high.", "The indices and the reflectance, at normal incidence, hold well below the gap and above the vibrations, and the polarisability is by Clausius and Mossotti's relation. A single permittivity is a mean over directions, and the single index and the reflectance follow from the mean electronic permittivity. The principal indices are listed lowest first, and the birefringence is their spread.", "Tensors have x along a and y in the plane of a and b, and a Born tensor is that of the atom at its site's listed position, with a row for each direction of the field. An element's sites are numbered in the structure's order.", "The listed frequencies are harmonic, at Γ and transverse, with each degenerate set given once. Stability away from Γ wasn't calculated.", "The static permittivity is for a cell that keeps its shape, so it leaves out any part from a piezoelectric strain.", "The remaining notes are on the crystal's structure and ground state.", "A crystal with this formula and space group has been made, but this one began from another, predicted structure, and needn't have the same arrangement of atoms.", "r²SCAN puts Cu's and Ag's filled d levels too high, so such a compound's gap is typically 0.6 to 1.1 eV too narrow, and can close."], "caution": "Some of these results are doubtful; see the notes after them.", "structure": {"cell": {"a": 10.975, "b": 6.319, "c": 7.01, "beta": 120.54}, "sites": [["Cu", "4a", 0, 0.0807, 0], ["Cu", "4a", 0.1671, 0.4139, 0.5263], ["Si", "4a", 0.3163, 0.0831, 0.9914], ["S", "4a", 0.1274, 0.0865, 0.3744], ["S", "4a", 0.2924, 0.4044, 0.9005], ["S", "4a", 0.4456, 0.0746, 0.3682]], "relaxed_in": "r²SCAN", "starting_structure": "a calculated one from the Alexandria database"}, "values": {"static_permittivity": 10.0, "electronic_permittivity": 8.04, "ionic_permittivity": 1.99, "refractive_index": 2.83, "principal_refractive_indices": [2.77, 2.821, 2.913], "birefringence": 0.143, "reflectance_below_the_gap": 0.229, "electronic_polarisability_Å3_per_formula_unit": 17.5, "static_permittivity_tensor": [[9.26, 0, -0.83], [0, 9.45, 0], [-0.83, 0, 11.4]], "electronic_permittivity_tensor": [[7.67, 0, 0.03], [0, 7.96, 0], [0.03, 0, 8.48]], "born_charges_e": [{"site": "Cu1", "mean": 0.61, "tensor": [[0.63, 0.19, 0.02], [-0.02, 0.51, -0.07], [0.15, 0.06, 0.69]]}, {"site": "Cu2", "mean": 0.59, "tensor": [[0.53, 0.15, 0.07], [-0.02, 0.6, -0.01], [-0.13, -0.05, 0.63]]}, {"site": "Si", "mean": 3.08, "tensor": [[2.83, 0.22, -0.32], [0.09, 3.22, -0.1], [-0.44, 0.2, 3.2]]}, {"site": "S1", "mean": -1.33, "tensor": [[-1.69, 0.53, -0.38], [0.48, -1.25, 0.25], [-0.38, 0.32, -1.06]]}, {"site": "S2", "mean": -1.34, "tensor": [[-0.88, -0.08, 0.04], [-0.06, -2.15, 0.44], [-0.04, 0.24, -0.99]]}, {"site": "S3", "mean": -1.61, "tensor": [[-1.43, -0.47, 0.58], [-0.61, -0.93, 0.57], [0.84, 0.48, -2.46]]}], "infrared_active_frequencies_cm-1": [67, 68, 74, 82, 90, 96, 113, 115, 131, 140, 166, 169, 198, 201, 239, 249, 266, 280, 282, 285, 297, 307, 308, 312, 339, 339, 349, 365, 404, 464, 500, 554, 555], "permittivity_that_each_adds": [0.01, 0.02, 0.01, 0.0, 0.01, 0.01, 0.01, 0.0, 0.0, 0.01, 0.08, 0.06, 0.0, 0.01, 0.0, 0.0, 0.0, 0.01, 0.2, 0.03, 0.03, 0.02, 0.06, 0.04, 0.02, 0.64, 0.0, 0.15, 0.02, 0.08, 0.13, 0.22, 0.1], "other_optical_frequencies_cm-1": [], "highest_polar_longitudinal_frequency_cm-1": 578}, "ground_state": {"method": "r²SCAN", "program": "dft", "energy_above_hull_meV_per_atom": 22, "magnetic_order": "none"}, "notes_on_the_results": {"notes": ["The k-mesh may be coarse for the vibrations. It wasn't refined further, since a small error in their forces would change the static permittivity by under 4%.", "The least direct gap is only 1.07 eV in r²SCAN, whose gaps are usually too narrow, so the electronic permittivity and the figures that follow from it may be too large. In our tests r²SCAN's ε∞ was 7% above measurement in GaAs, but 29% in Cu₂O, whose band edge has d states.", "Of the 1.99 that the ions add to the mean permittivity, 0.64 comes from the vibration at 339 cm⁻¹ (kinetic energy 61% S and 39% Si), 0.22 from that at 554 cm⁻¹ (62% Si and 38% S) and 0.20 from that at 282 cm⁻¹ (75% S and 20% Cu). The polar vibrations' mean frequency, weighted by what each adds and taken over inverse squares, is 317 cm⁻¹. That leaves out those under 166 cm⁻¹, which together add only 0.08.", "The lowest optical vibration's kinetic energy is 76% Cu and 21% S, and the highest one's 63% Si and 37% S.", "The remaining notes are on the crystal's structure and ground state.", "Another structure of this formula, one from the Materials Project in space group Cc too but with its atoms arranged differently, lies 16 meV per atom below the crystal."], "on_the_method": {"known_error": "In our tests against measurements, in r²SCAN, electronic permittivities over 5, in transition metals' compounds, were typically 16% too high (12 crystals), and static ones under 20 in those compounds were 13% off (10, mostly measured at room temperature)."}}, "run_times": {"this_property": ["r²SCAN DFPT Γ-point phonons, permittivity and Born charges with their ground state (12 atoms, 120 k-points, further k-points of its own for the field's response): 1.7 min on 16 vCPUs (AMD EPYC)."]}}